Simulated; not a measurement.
{"formula": "YAs", "space_group": "Fm-3m", "property": "dilute substitutional solute", "of": {"solute": "Pd"}, "method": {"name": "r²SCAN supercell, relaxed in a fixed cell and corrected for its strain", "program": "dft", "known_error": "In pure non-magnetic metals, plain r²SCAN missed 22 measured heats of solution by 0.13 eV on average and up to 0.5, 32 changes of volume by 0.6 Å³ and up to 3.8, with transition metals' the worst, and 18 bindings with a vacancy by 0.07 eV and up to 0.2, and all three heats at saturation were 0.3 to 0.7 eV too high; no compound was checked."}, "notes": ["One atom of Pd took the place of one of As or Y in a supercell of 54 atoms that repeats every 12.4 Å, and the atoms were relaxed in the fixed cell. Each of two unlike sites was calculated."], "structure": {"cell": {"a": 5.825}, "sites": [["Y", "4a", 0, 0, 0], ["As", "4b", 0.5, 0.5, 0.5]], "relaxed_in": "r²SCAN", "starting_structure": "a measured one from the Crystallography Open Database"}, "values": {"replaces": "As", "heat_of_solution_from_its_element_eV": -1.17, "chemical_potential_of_the_replaced_atom_for_that_heat_from_its_element_eV": -3.63, "heat_of_solution_at_saturation_eV": 0.67, "change_of_volume_Å3_per_solute_atom": -1.0, "strongest_binding_with_a_neighbouring_vacancy_that_is_not_rare_at_that_chemical_potential_eV": -0.22, "that_vacancy_is_of": "As"}, "ground_state": {"method": "r²SCAN", "program": "dft", "energy_above_hull_meV_per_atom": 0, "magnetic_order": "none"}, "notes_on_the_results": {"notes": ["Its heat of solution on As is −1.17 eV, counted from fcc Pd (space group Fm-3m, ferromagnetic in r²SCAN, unlike the real metal; the moments lower that metal by about 10 meV per Pd atom), so dissolving it gives off heat. That is for the growth of the host that favours the solute most, with a chemical potential, counted from the element at 0 K, of −3.63 eV for As, in equilibrium with elemental Y. The heat would be 1.81 eV on Y, in the growth that favours each. So those differences needn't be site preferences. The Pd prefers the site of As to that of Y by 6.61 eV where the host is grown poorest in As, and the site of Y to that of As by 0.65 eV where it is poorest in Y. At saturation the heat on As is 0.67 eV, with chemical potentials, counted from the elements at 0 K, of −1.01 eV for Pd and −2.80 eV for As, in equilibrium with solid YPd from the Materials Project. The higher the heat at saturation, the less dissolves.", "With the Pd on As, relaxing moves the nearest atoms: 6 Y by 0.07 Å outwards. The Pd stays on the site, and as nearest neighbours has 6 Y at 2.98 Å. By the cell's stress and the host's bulk modulus, each atom of Pd would shrink the crystal by 1.0 Å³, or 4% of a mean atom's volume. The Pd has next to no moment.", "On Y the Pd would change the volume by −11.5 Å³, has a moment of 0.41 μB, and has 6 As at 2.80 Å.", "Its binding energy with a vacancy of As at 4.12 Å is −0.22 eV, so they repel. There the Pd, which is on As, moves 0.06 Å towards the empty site. With other neighbours it is 1.03 eV for Y at 2.91 Å. Each is counted from the solute and the vacancy in cells of their own, with every cell corrected for its strain. A lone vacancy takes 0.00 eV on As and 6.87 eV on Y, in the growth for which the heat of solution is given. A kind that takes over 0.3 eV more than the cheapest is rare, and its binding doesn't count.", "No site between the atoms was calculated. Each cell was relaxed again after the Pd, or a lone vacancy's neighbour, had been pushed 0.3 Å off its place, so that no symmetry could hold it. That gained no more than 0.02 eV. A lower form may still have been missed. Zero-point motion and the entropy of vibrations are left out."]}, "run_times": {"this_property": ["Choice of a supercell: 3 s on 16 vCPUs (AMD EPYC).", "r²SCAN single point, 3 runs (2 atoms, 15×15×15 k-mesh): 6 s each on 4 vCPUs (AMD EPYC), summing to 18 s.", "r²SCAN single point, 10 runs: from 20 s (54 atoms, 16 k-points, spin-polarised) to 2.1 min (53 atoms, 5×5×5 k-mesh) on 16 vCPUs (AMD EPYC), summing to 9.6 min.", "r²SCAN relaxation in a fixed cell, 19 runs (16 k-points): from 10 s (54 atoms, 3 steps) to 2.9 min (54 atoms, spin-polarised, 5 steps) on 16 vCPUs (AMD EPYC), summing to 15 min.", "Together these used 6.5 vCPU-hours.", "Its runs, timed or not, include those on the perfect crystal, but not any shared ones behind its elements' energies and its competing phases."]}}